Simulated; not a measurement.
{"formula": "C10H14B2CdCl4N2O4", "space_group": "P-1", "property": "band gap under pressure", "method": {"name": "r²SCAN+rVV10, from cells of slightly less and more volume with the shape and atoms relaxed, at 0 K", "program": "dft", "known_error": "In our tests of r²SCAN on nine mostly stiff crystals without moments, the gap's dE/d ln V was on average 1.0 eV from the measured one and its dE/dP 7 meV per GPa, though a soft crystal's error per GPa can be many times that."}, "notes": ["Its molecules, chains or layers are only weakly bound to one another, so the modulus, and any slope per GPa, is rough.", "The remaining notes are on the crystal's structure and ground state.", "The gap in r²SCAN+rVV10 is typically 20 to 30% too narrow, by our tests."], "caution": "Some of these results are doubtful; see the notes after them.", "values": {"gap_slope_with_pressure_meV_per_GPa": 73.8, "gap_slope_with_log_volume_eV": -1.24, "least_direct_gap_slope_with_log_volume_eV": 0.96, "hydrostatic_bulk_modulus_GPa": 16.8}, "structure": {"cell": {"a": 3.756, "b": 7.839, "c": 14.106, "alpha": 84.73, "beta": 81.66, "gamma": 79.11}, "sites": [["N", "2i", 0.4742, 0.3855, 0.7794], ["H", "2i", 0.0525, 0.0433, 0.3113], ["H", "2i", 0.1099, 0.1098, 0.5451], ["H", "2i", 0.3062, 0.5107, 0.4519], ["H", "2i", 0.3257, 0.2248, 0.2034], ["H", "2i", 0.399, 0.2821, 0.8232], ["H", "2i", 0.4707, 0.5243, 0.897], ["H", "2i", 0.5124, 0.7512, 0.3394], ["Cd", "1a", 0, 0, 0], ["B", "2i", 0.1851, 0.1916, 0.409], ["C", "2i", 0.3037, 0.345, 0.3378], ["C", "2i", 0.3574, 0.4962, 0.3755], ["C", "2i", 0.3621, 0.3369, 0.2381], ["C", "2i", 0.4678, 0.6306, 0.3156], ["C", "2i", 0.4767, 0.4737, 0.1805], ["O", "2i", 0.0696, 0.0523, 0.3799], ["O", "2i", 0.198, 0.2047, 0.5034], ["Cl", "2i", 0.0953, 0.0449, 0.8088], ["Cl", "2i", 0.3858, 0.2373, 0.0027]], "relaxed_in": "r²SCAN+rVV10", "starting_structure": "a measured one from the Crystallography Open Database"}, "ground_state": {"method": "r²SCAN+rVV10", "program": "dft", "energy_above_hull_meV_per_atom": 184, "band_gap_eV": 2.65, "magnetic_order": "none"}, "notes_on_the_results": {"notes": ["With 2% less and more volume (steps of 0.02 in ln V), and the shape and atoms relaxed, the pressure changes by +0.36 and −0.31 GPa, which is a bulk modulus of 16.8 GPa. Each 1% of volume changes a by 0.47%, b by 0.08% and c by 0.25%, and the angles too.", "The r²SCAN+rVV10 gap changes by +26 meV when squeezed and by −23 meV when stretched, so dE/d ln V is −1.24 eV and dE/dP is 73.8 meV per GPa.", "The least direct gap changes by −20 meV when squeezed and by +18 meV when stretched, so its dE/d ln V is 0.96 eV and its dE/dP is −56.9 meV per GPa.", "A slope of under 1 eV in the volume is within the method's error, so even its sign is unsure."]}, "run_times": {"this_property": ["r²SCAN+rVV10 relaxation in a fixed cell, 11 runs (37 atoms, 108 k-points): from 20 s (1 step) to 62 s (8 steps) on 16 vCPUs (AMD EPYC), summing to 7.9 min.", "r²SCAN+rVV10 single point with band energies, 3 runs (37 atoms, 24 k-points, bands at 48 k-points): 12 to 15 s each on 16 vCPUs (AMD EPYC), summing to 40 s.", "Together these used 2.3 vCPU-hours."]}}